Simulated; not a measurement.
{"formula": "Sc4SiAsTe2", "space_group": "P2/m", "property": "relaxed structure and formation energy", "method": {"name": "r²SCAN", "program": "dft", "known_error": "On compounds other than oxides and halides in our tests, it missed measured formation enthalpies by 0.06 eV per atom and volumes by 1.6% on average. Its competing phases and elements may have used any of our builds. Put on one zero, their energies agreed within 0.13 meV per atom in nine of ten, but about one magnetic run in fifty ended in another state."}, "notes": ["A learned potential took the relaxation's first steps, and DFT finished it. No distortion of lower symmetry was looked for, except any that an order of spins or orbitals brings, so the crystal may be unstable against one.", "The values with spin–orbit coupling rest on a further run, with no atom moved. All the others leave it out.", "The hull is built from a list of measured and predicted phases of these elements, in the same method. Most of those were relaxed by a learned potential and then loosely by DFT, which in a few left the potential's cell as it was.", "In our tests the cohesive energies of 22 transition metals missed by 0.4 eV per atom on average, and a compound carries its elements' errors in proportion.", "The states at the Fermi level are averaged over about 0.1 eV.", "A label such as Sc1 counts that element's sites, in the structure's order.", "The formation energy is relative to hcp Sc (ferromagnetic in r²SCAN, unlike the real metal; the moments lower that metal by about 40 meV per Sc atom), diamond Si, black As (not its usual form) and trigonal Te.", "Our list of phases has no other structure of this formula, so none was compared."], "structure": {"cell": {"a": 6.913, "b": 3.988, "c": 7.064, "beta": 108.96}, "sites": [["Sc", "2m", 0.2572, 0, 0.7855], ["Sc", "2n", 0.2347, 0.5, 0.2155], ["Si", "1a", 0, 0, 0], ["As", "1e", 0.5, 0.5, 0], ["Te", "1f", 0, 0.5, 0.5], ["Te", "1g", 0.5, 0, 0.5]], "relaxed_in": "r²SCAN", "before_relaxation": {"source": "a calculated one from the Alexandria database", "space_group": "P2/m", "cell": {"a": 6.913, "b": 3.984, "c": 7.065, "beta": 108.94}, "sites": [["Sc", "2m", 0.2569, 0, 0.7849], ["Sc", "2n", 0.2346, 0.5, 0.216], ["Si", "1a", 0, 0, 0], ["As", "1e", 0.5, 0.5, 0], ["Te", "1f", 0, 0.5, 0.5], ["Te", "1g", 0.5, 0, 0.5]]}}, "values": {"formation_energy_eV_per_atom": -1.312, "energy_above_hull_meV_per_atom": 21, "cohesive_energy_eV_per_atom": 4.84, "band_gap_eV": 0.0, "states_at_fermi_level_per_eV_per_atom": 0.33, "unenhanced_sommerfeld_coefficient_mJ_per_K2_per_mol_of_atoms": 0.77, "density_g_per_cm3": 4.85, "volume_Å3_per_atom": 23.02, "magnetic_order": "none", "formation_energy_with_spin_orbit_eV_per_atom": -1.308, "band_gap_with_spin_orbit_eV": 0.0, "states_at_fermi_level_with_spin_orbit_per_eV_per_atom": 0.33, "dimensions_of_bonding": 3, "is_polar": false, "nearest_neighbours_Å": {"Sc–Si": 2.68, "Sc–As": 2.73, "Sc–Te": 2.96}, "neighbours": {"Sc1": "1 Si at 2.68 Å, 2 As at 2.73 Å, 3 Te (2 at 2.98 and 1 at 3.01 Å) and 3 Sc (2 at 3.68 and 1 at 3.72 Å)", "Sc2": "2 Si at 2.71 Å, 1 As at 2.74 Å, 3 Te (1 at 2.96 and 2 at 3.00 Å) and 3 Sc (1 at 3.66 and 2 at 3.68 Å)", "Si": "6 Sc (2 at 2.68 and 4 at 2.71 Å) [octahedron, angles 85 to 95°]", "As": "6 Sc (4 at 2.73 and 2 at 2.74 Å)", "Te1": "6 Sc (2 at 2.96 and 4 at 2.98 Å)", "Te2": "6 Sc (4 at 3.00 and 2 at 3.01 Å)"}, "shortest_distances_of_other_pairs_Å": {"Si–Si": 3.99}, "lowest_mixture_of_other_formulas": [{"formula": "Sc2AsTe", "space_group": "P6_3/mmc", "share_of_atoms": 0.5, "formation_energy_eV_per_atom": -1.547, "structure_is_by_analogy": true}, {"formula": "Sc5Te6", "space_group": "P-3m1", "share_of_atoms": 0.229, "formation_energy_eV_per_atom": -1.433, "structure_is_by_analogy": true}, {"formula": "ScSi", "space_group": "Cmcm", "share_of_atoms": 0.188, "formation_energy_eV_per_atom": -0.87, "structure_is_from": "the Materials Project"}, {"formula": "Sc5Si3", "space_group": "P6_3/mcm", "share_of_atoms": 0.083, "formation_energy_eV_per_atom": -0.81, "structure_is_from": "the Materials Project"}], "energy_above_that_mixture_meV_per_atom": 21}, "notes_on_the_results": {"notes": ["Through its 2 As and 3 Te, Sc1 shares edges with 8 Sc, and corners with 9 Sc (Sc–As/Te–Sc 83 to 180°). Through its 1 As and 3 Te, Sc2 shares edges with 5 Sc, and corners with 10 Sc (Sc–As/Te–Sc 83 to 180°). That count leaves out Si.", "No lower state came from starting with parallel spins."]}, "run_times": {"relaxation_and_ground_state": ["The learned potential PET-MAD, first guess at the structure, which DFT may not use (8 atoms): 12 s on 4 vCPUs (AMD EPYC).", "r²SCAN single point, 4 runs (8 atoms): from 10 s (168 k-points, light settings) to 17 s (168 k-points, spin-polarised, light settings) on 4 vCPUs (AMD EPYC), summing to 55 s.", "r²SCAN single point (8 atoms, 480 k-points): 9 s on 16 vCPUs (AMD EPYC).", "r²SCAN relaxation (8 atoms, 224 k-points, 5 steps): 10 s on 16 vCPUs (AMD EPYC).", "r²SCAN single point with band energies (8 atoms, 240 k-points, bands at 354 k-points): 12 s on 16 vCPUs (AMD EPYC).", "r²SCAN single point with density of states (8 atoms, 96 k-points, 768-point k-mesh for the density of states): 8 s on 16 vCPUs (AMD EPYC).", "r²SCAN+SOC single point with density of states (8 atoms, 96 k-points, 768-point k-mesh for the density of states): 21 s on 16 vCPUs (AMD EPYC).", "Together these used 20 vCPU-minutes."]}}